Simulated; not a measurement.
{"formula": "SrWF6", "space_group": "P-1", "property": "phonon spectrum", "method": {"name": "harmonic phonons by finite displacements in r²SCAN+U", "program": "The DFT code for the forces and phonopy 4.13 for the interpolation, with our own scripts for the force constants and sums", "known_error": "In our tests of r²SCAN on magnetic insulators, mostly with a U, the highest optical frequency at Γ, without any longitudinal shift, was typically 1% from the measured one and at worst 35% (17 crystals), and the entropy, which lacks the spins' part, up to 22% too low (4)."}, "notes": ["The force constants are from frozen waves at 8 distinct wavevectors, on a superlattice that is at least 8 Å across.", "The LO–TO splitting is from Born charges and ε∞ found by perturbation theory with PBEsol+U, on the crystal as relaxed in PBEsol+U, with a U of 6.2 eV on W, so the longitudinal modes and the highest frequency are less sure than the rest.", "On a superlattice under 10 Å across the displacements may be off by 5% or more, since it has few of the long waves on which they rest.", "The sums over the modes are given whether or not the crystal survives to each temperature, and leave out anharmonicity, thermal expansion and the spins' part.", "An instability between the calculated wavevectors could be missed, as could a weak one to a uniform strain.", "The Debye temperature is that of a Debye spectrum with the same mean frequency, and can lie far from the usual one, which rests on the sound waves.", "The dispersion's lines are in the reciprocal axes of the conventional cell, and run from Γ up to the wave that doubles the primitive cell. A point with * is interpolated, which is least sure for the lowest branches, and can make a real mode imaginary. At ζ = 0 the longitudinal modes have their shift for that direction. On a superlattice under 10 Å across, a low mode with * can be off by half or more, as one was in our test of HfVGe.", "Wavevectors q are in the reciprocal axes of the conventional cell.", "The values leave out spin–orbit coupling.", "The remaining notes are on the crystal's structure and ground state.", "The gap in r²SCAN+U may be too narrow, but a U on Mo or W can also open a gap in a crystal that is really a metal.", "The magnetic orders were compared without spin–orbit coupling, which is strong on W, and can change which is lowest.", "r²SCAN+U can choose the wrong magnetic order, or give one to a crystal that really has none."], "caution": "The crystal's structure or ground state is in some doubt; see the notes after the results.", "values": {"has_imaginary_modes": false, "highest_frequency_cm-1": 633, "optical_frequencies_at_gamma_cm-1": [84, 90, 106, 119, 139, 163, 183, 187, 194, 208, 225, 250, 264, 281, 313, 421, 488, 515, 528, 538, 626], "frequencies_at_zone_boundary_cm-1": {"q = (0, 1/2, 1/2)": [20, 33, 53, 87, 93, 110, 115, 143, 144, 163, 189, 199, 213, 246, 257, 267, 286, 318, 420, 498, 525, 555, 559, 630], "q = (1/2, 0, 1/2)": [30, 66, 80, 82, 99, 114, 129, 134, 152, 164, 196, 197, 223, 225, 236, 260, 306, 329, 451, 474, 529, 539, 560, 628], "q = (1/2, 0, 0)": [31, 78, 83, 85, 98, 104, 122, 156, 159, 172, 186, 200, 201, 226, 236, 259, 293, 338, 433, 481, 527, 534, 584, 629], "q = (1/2, 1/2, 0)": [34, 59, 80, 90, 119, 124, 131, 132, 135, 150, 185, 196, 203, 246, 247, 254, 302, 327, 462, 478, 515, 544, 546, 630], "q = (0, 1/2, 0)": [45, 54, 75, 80, 98, 111, 130, 141, 147, 181, 191, 196, 200, 241, 255, 262, 284, 327, 462, 475, 531, 535, 594, 625], "q = (0, 0, 1/2)": [45, 63, 69, 79, 101, 105, 133, 137, 151, 186, 187, 207, 215, 234, 245, 262, 287, 327, 455, 477, 518, 538, 603, 624], "q = (1/2, 1/2, 1/2)": [59, 79, 85, 88, 97, 116, 132, 147, 151, 156, 172, 198, 208, 231, 245, 255, 295, 338, 432, 486, 531, 546, 553, 627]}, "dispersion_cm-1": {"(ζ, 0, 0)": {"ζ = 0": [0, 0, 0, 84, 97, 106, 135, 150, 164, 183, 194, 197, 222, 226, 254, 264, 281, 322, 429, 488, 525, 538, 596, 626], "ζ = 1/8*": [20, 24, 32, 82, 100, 104, 136, 150, 164, 180, 193, 197, 219, 227, 247, 269, 281, 324, 430, 487, 524, 538, 594, 627], "ζ = 1/4*": [38, 47, 59, 80, 92, 114, 131, 151, 164, 174, 190, 197, 210, 228, 240, 267, 286, 330, 431, 485, 525, 537, 590, 628], "ζ = 3/8*": [38, 69, 75, 81, 93, 117, 121, 152, 163, 174, 186, 199, 203, 227, 237, 261, 291, 335, 432, 482, 526, 535, 586, 628], "ζ = 1/2": [31, 78, 83, 85, 98, 104, 122, 156, 159, 172, 186, 200, 201, 226, 236, 259, 293, 338, 433, 481, 527, 534, 584, 629]}, "(0, ζ, 0)": {"ζ = 0": [0, 0, 0, 84, 90, 106, 129, 144, 163, 183, 194, 196, 208, 237, 251, 264, 281, 323, 448, 488, 527, 538, 591, 626], "ζ = 1/8*": [18, 24, 35, 83, 89, 102, 132, 144, 163, 177, 193, 201, 207, 238, 251, 264, 281, 324, 449, 487, 528, 538, 591, 626], "ζ = 1/4*": [34, 43, 65, 76, 87, 102, 135, 142, 160, 173, 192, 202, 205, 240, 250, 264, 283, 325, 453, 483, 529, 538, 592, 626], "ζ = 3/8*": [46, 49, 75, 81, 88, 108, 133, 140, 152, 178, 192, 198, 201, 241, 253, 263, 284, 326, 458, 478, 530, 536, 593, 625], "ζ = 1/2": [45, 54, 75, 80, 98, 111, 130, 141, 147, 181, 191, 196, 200, 241, 255, 262, 284, 327, 462, 475, 531, 535, 594, 625]}, "(0, 0, ζ)": {"ζ = 0": [0, 0, 0, 84, 90, 106, 120, 156, 178, 183, 194, 199, 209, 225, 251, 264, 281, 327, 441, 488, 518, 538, 603, 626], "ζ = 1/8*": [14, 25, 32, 83, 87, 108, 120, 156, 171, 183, 194, 203, 208, 226, 250, 264, 282, 327, 442, 486, 518, 538, 603, 626], "ζ = 1/4*": [27, 47, 60, 78, 84, 112, 122, 153, 161, 183, 194, 206, 210, 229, 247, 263, 284, 327, 447, 483, 518, 538, 603, 625], "ζ = 3/8*": [39, 62, 70, 78, 89, 111, 128, 144, 154, 183, 191, 206, 213, 232, 245, 262, 286, 327, 452, 479, 518, 538, 603, 624], "ζ = 1/2": [45, 63, 69, 79, 101, 105, 133, 137, 151, 186, 187, 207, 215, 234, 245, 262, 287, 327, 455, 477, 518, 538, 603, 624]}}, "density_of_states": {"bin_width_cm-1": 40, "percent_of_modes": [2, 11, 12, 13, 11, 9, 9, 4, 4, 0, 2, 3, 4, 9, 3, 4]}, "mean_frequency_cm-1": 259, "mean_frequency_by_element_cm-1": {"Sr": 132, "W": 173, "F": 294}, "debye_temperature_of_the_mean_frequency_K": 496, "widest_gap_cm-1": 80, "branch_groups": [{"branches": 16, "range_cm-1": [0, 271], "kinetic_energy_percent": {"F": 66, "Sr": 18, "W": 15}}, {"branches": 1, "range_cm-1": [281, 306], "kinetic_energy_percent": {"F": 96}}, {"branches": 1, "range_cm-1": [313, 340], "kinetic_energy_percent": {"F": 90}}, {"branches": 6, "range_cm-1": [420, 633], "kinetic_energy_percent": {"F": 92}}], "zero_point_energy_meV_per_atom": 48.1, "vibrational_free_energy_meV_per_atom": {"50 K": 48, "100 K": 44, "200 K": 29, "298 K": 4, "600 K": -110, "1000 K": -320}, "vibrational_entropy_J_per_K_mol_atoms": {"50 K": 3.3, "100 K": 9.4, "200 K": 20.0, "298 K": 27.9, "600 K": 43.8, "1000 K": 56.2}, "isochoric_heat_capacity_J_per_K_mol_atoms": {"50 K": 5.8, "100 K": 12.0, "200 K": 18.4, "298 K": 21.2, "600 K": 23.9, "1000 K": 24.5}, "isochoric_specific_heat_at_298_K_J_per_g_K": 0.441, "mean_on_site_force_constant_N_per_m": {"Sr": 108, "W": 616, "F": 131}, "rms_displacement_along_one_axis_at_298_K_Å": {"Sr": 0.109, "W": 0.097, "F": 0.144}, "rms_displacement_along_one_axis_at_0_K_Å": {"Sr": 0.043, "W": 0.033, "F": 0.069}, "rms_displacement_by_axis_at_298_K_Å": {"Sr": {"a": 0.121, "b": 0.106, "c": 0.108}, "W": {"a": 0.11, "b": 0.097, "c": 0.093}, "F": {"a": 0.145, "b": 0.14, "c": 0.149}}}, "structure": {"cell": {"a": 4.486, "b": 5.616, "c": 5.442, "alpha": 74.09, "beta": 81.01, "gamma": 71.07}, "sites": [["Sr", "1a", 0, 0, 0], ["W", "1h", 0.5, 0.5, 0.5], ["F", "2i", 0.2078, 0.7583, 0.671], ["F", "2i", 0.182, 0.5472, 0.2699], ["F", "2i", 0.4534, 0.1815, 0.7776]], "relaxed_in": "r²SCAN+U (U = 3 eV on W)", "starting_structure": "a calculated one from the Alexandria database"}, "ground_state": {"method": "r²SCAN+U", "program": "dft", "energy_above_hull_meV_per_atom": 0, "magnetic_order": "antiferromagnetic"}, "notes_on_the_results": {"notes": ["The optical frequencies at Γ are without the shift of the longitudinal modes, which takes none above the highest.", "The zone's boundary is listed only where a wave doubles the cell. The softest mode there has 47% of its kinetic energy on W, 29% on Sr and 24% on F, and moves the atoms mostly along a. Sr moves furthest.", "The forces are those of its calculated antiferromagnetic order at 0 K.", "The remaining notes are on the crystal's structure and ground state.", "The crystal's relaxation moved far from the starting structure."]}, "run_times": {"this_property": ["r²SCAN+U single point, 124 runs (spin-polarised): from 12 s (16 atoms, 72 k-points) to 39 s (32 atoms, 36 k-points) on 16 vCPUs, summing to 48 min.", "PBEsol+U single point, 4 runs (16 atoms, spin-polarised): from 9 s (24 k-points, light settings) to 17 s (40 k-points) on 4 vCPUs (AMD EPYC), summing to 54 s.", "PBEsol+U single point (16 atoms, 168 k-points, spin-polarised): 14 s on 16 vCPUs (AMD EPYC).", "PBEsol+U search for the lowest filling of the orbitals, 2 runs (16 atoms, 12 k-points, spin-polarised, light settings): 10 to 43 s each on 4 vCPUs (AMD EPYC).", "PBEsol+U relaxation (16 atoms, 40 k-points, spin-polarised, 7 steps): 18 s on 16 vCPUs (AMD EPYC).", "PBEsol+U single point with band energies, 2 runs (16 atoms, 168 k-points, spin-polarised): 16 s (bands at 30 k-points) and 28 s (bands at 145 k-points) on 16 vCPUs (AMD EPYC).", "PBEsol+U DFPT permittivity and Born charges with their ground state (16 atoms, 48 k-points, further k-points of its own for the field's response, spin-polarised): 30 s on 16 vCPUs (AMD EPYC).", "phonopy, phonon spectrum and thermal properties from given force constants (8 atoms): 3 s on 4 vCPUs (AMD EPYC).", "phonopy, phonon density of states from given force constants (8 atoms): 2 s on 4 vCPUs (AMD EPYC).", "phonopy, phonon dispersion from given force constants (8 atoms): 1 s on 4 vCPUs (AMD EPYC).", "Together these used 13 vCPU-hours."]}}